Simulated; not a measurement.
{"material": "NbIr₃ on AlN(000-1)", "family": "contacts to nitride semiconductors", "design": {"semiconductor": "AlN", "face": "(000-1)", "contact": "NbIr3"}, "name": "NbIr₃ on AlN(000-1)", "semiconductor": "AlN", "semiconductor_face": "(000-1)", "contact": "NbIr3", "contact_structure": "relaxed from COD 1538111", "contact_space_group": "Pm-3m", "spin": "none, so any magnetic order is left out", "terminating_element": null, "segregated_element": null, "method": "Periodic cells of alternating semiconductor and contact, each with two interfaces and its own orientation of the contact, which takes the strain. The learned potential PET-MAD chose each cell's endings and arrangement. Our DFT code then relaxed all but the semiconductor's middle in r²SCAN (PAW, 480 eV). A barrier joins r²SCAN's Fermi level to the bulk's HSE06 band edges through the electrostatic potential in that middle, with spin–orbit coupling in the valence edge. It is the named face's, and the interface energy is the mean of that face's and the opposite one's. The interface energy is against the bulk semiconductor and the strained contact, whose strain energy is the learned potential's, at the chemical potentials given, which are in the middle of any range that is left free, and against the pure element for any added atoms. That with no reservoir has each cell at the potentials that favour it least, of those that the two crystals allow. A relaxation has settled once its forces are under 0.12 eV/Å and the next step promises under 0.03 eV, or once they are under 0.35 eV/Å and two steps have gained under 0.03 eV.", "check_against_measurements": {"summary": "This method failed its comparison with measurements on such contacts. Against published electron barriers of 13 contacts on GaN and AlN, it was 1.16 eV off (root mean square), though studies of n-type and p-type layers differ by more than that among themselves. Within one study, the difference between two contacts was 1.00 eV off, which is worse than the 0.42 eV of predicting none. AlGaN₂, BN, most compounds and interface energies are unchecked. That comparison came before the search was made to favour stoichiometric faces, and a rerun of most of its cases was still worse than predicting none. The calculated gaps of GaN and AlN are 3.15 and 5.61 eV, against a measured 3.43 (Liu et al., MRS Proceedings) and 6.02 (Physical Review B 82, 075208, 2010). So these values are this method's, and aren't known to be a real contact's.", "properties": {}}, "notes": ["with one cell, the barrier is that of the arrangement found, and another search could give a different one", "on this polar face the barrier is rough, as the potential's slope in the semiconductor's middle is followed in a straight line to the face", "every interface is clean and at 0 K; the search lets the outer 3 to 4 Å of each crystal mix, which for a reactive metal can take up most or all of the contact, as that may be only 11 Å thick", "the search is short and can miss the lowest arrangement, and the barriers have no image lowering or band bending", "the k-mesh is shifted to leave out the zone's centre, so states at a band's very edge aren't sampled; a negative barrier means that the Fermi level lies in the band, and its size is rough", "VASP supplied the band edges' small steps from the k-mesh to the true extrema, and the spin–orbit shift", "in choosing the cells, any more or less N than a stoichiometric face has was priced at whichever end of the semiconductor's range of chemical potentials favours it least", "the search could add or remove outer atoms, so the element that meets the contact needn't be the one that usually ends this face"], "electron_barrier_eV": 2.11, "hole_barrier_eV": 3.5, "hse06_band_gap_eV": 5.61, "interface_energy_J_per_m2": 2.55, "interface_energy_with_no_reservoir_J_per_m2": 2.55, "values_are": "means over the cells", "cells_without_a_result": 0, "barrier_standard_error_eV": 0.27, "barrier_standard_error_is": "from the 0.27 eV by which such a contact's cells usually scatter", "chemical_potentials_against_the_elements_eV": {"Al": -1.63, "N": -1.63, "Nb": -1.35, "Ir": -0.45}, "cells": [{"contact_face": "(111)", "contact_strains_percent": [-2.5, -2.5], "area_angstrom2": 25.1, "formula": "Al27Ir18N27Nb6", "electron_barrier_eV": 2.11, "hole_barrier_eV": 3.5, "interface_energy_J_per_m2": 2.55, "rough_electron_barrier_at_the_opposite_face_eV": 3.4, "k_mesh": [6, 6, 1], "largest_force_eV_per_angstrom": 0.037, "relaxation_settled": true, "thickest_mixed_layer_angstrom": 0.0, "contact_atoms": 24, "contact_atoms_over_3.6_angstrom_from_the_semiconductors": 16, "structure_from_the_learned_potential": {"lattice_angstrom": [[4.659, 2.69, 0.0], [-4.659, 2.69, 0.0], [1.547, 0.901, 36.385]], "species": ["Nb", "Ir", "Ir", "Ir", "Ir", "Ir", "Ir", "Nb", "Al", "Al", "Al", "N", "N", "N", "Al", "Al", "Al", "N", "N", "N", "Al", "Al", "Al", "N", "N", "N", "Al", "Al", "Al", "N", "N", "N", "Al", "Al", "Al", "N", "N", "N", "Al", "Al", "Al", "N", "N", "N", "Al", "Al", "Al", "N", "N", "N", "Al", "Al", "Al", "N", "N", "N", "Al", "Al", "Al", "N", "N", "N", "Nb", "Ir", "Ir", "Ir", "Ir", "Ir", "Ir", "Nb", "Nb", "Ir", "Ir", "Ir", "Nb", "Ir", "Ir", "Ir"], "cartesian_positions_angstrom": [[3.108, 3.584, -14.948], [-1.545, 3.576, -15.006], [0.782, 2.244, -15.007], [0.773, 4.927, -15.006], [-2.314, 2.239, -12.743], [-0.005, 0.884, -12.74], [2.327, 2.251, -12.739], [0.004, 3.586, -12.758], [1.615, 2.673, -10.286], [-1.597, 2.644, -10.289], [-0.017, 0.061, -10.284], [-0.001, 3.585, -9.8], [-3.105, 3.585, -9.634], [3.106, 3.586, -9.59], [-0.0, 3.586, -7.793], [1.553, 0.896, -7.744], [-1.554, 0.897, -7.721], [-1.542, 2.702, -7.175], [0.003, 5.364, -7.176], [1.536, 2.693, -7.176], [-1.548, 2.695, -5.268], [0.003, -0.008, -5.269], [1.546, 2.692, -5.269], [1.553, 0.896, -4.686], [-1.553, 0.896, -4.691], [-0.001, 3.586, -4.674], [1.553, 0.897, -2.781], [-1.553, 0.897, -2.781], [0.0, 3.586, -2.781], [-1.553, 2.69, -2.193], [0.0, 0.0, -2.193], [1.553, 2.69, -2.193], [-1.553, 2.69, -0.294], [0.0, 0.0, -0.294], [1.553, 2.69, -0.294], [1.553, 0.897, 0.294], [-1.553, 0.897, 0.294], [0.0, 3.586, 0.294], [1.553, 0.897, 2.193], [-1.553, 0.897, 2.193], [0.0, 3.586, 2.193], [-1.553, 2.69, 2.781], [0.0, 0.0, 2.781], [1.553, 2.69, 2.781], [-1.552, 2.689, 4.67], [0.002, 0.0, 4.67], [1.554, 2.69, 4.67], [1.554, 0.898, 5.282], [-1.552, 0.895, 5.282], [-0.001, 3.586, 5.282], [1.558, 0.9, 7.163], [-0.004, 3.59, 7.163], [3.106, 3.581, 7.163], [-1.553, 2.679, 7.785], [-4.648, 2.695, 7.786], [1.544, 2.696, 7.786], [-1.554, 2.619, 9.66], [-4.596, 2.722, 9.661], [1.496, 2.725, 9.662], [3.114, 3.515, 10.267], [-0.064, 3.614, 10.269], [1.612, 0.935, 10.27], [-1.549, 4.479, 11.891], [0.703, 3.183, 12.38], [-1.554, 1.699, 12.378], [-3.803, 3.176, 12.38], [2.296, 3.098, 14.543], [-0.014, 4.529, 14.543], [-2.278, 3.123, 14.542], [-0.0, 1.792, 14.539], [1.552, 4.483, 16.792], [-0.779, 3.14, 16.843], [1.556, 1.792, 16.844], [3.881, 3.134, 16.844], [-1.554, 4.483, 19.064], [-3.889, 3.135, 19.11], [-1.554, 1.798, 19.11], [0.781, 3.134, 19.111]]}, "structure_relaxed_in_r2scan": {"lattice_angstrom": [[4.659, 2.69, 0.0], [-4.659, 2.69, 0.0], [1.57, 0.891, 36.364]], "species": ["Nb", "Ir", "Ir", "Ir", "Ir", "Ir", "Ir", "Nb", "Al", "Al", "Al", "N", "N", "N", "Al", "Al", "Al", "N", "N", "N", "Al", "Al", "Al", "N", "N", "N", "Al", "Al", "Al", "N", "N", "N", "Al", "Al", "Al", "N", "N", "N", "Al", "Al", "Al", "N", "N", "N", "Al", "Al", "Al", "N", "N", "N", "Al", "Al", "Al", "N", "N", "N", "Al", "Al", "Al", "N", "N", "N", "Nb", "Ir", "Ir", "Ir", "Ir", "Ir", "Ir", "Nb", "Nb", "Ir", "Ir", "Ir", "Nb", "Ir", "Ir", "Ir"], "cartesian_positions_angstrom": [[3.081, 3.594, -14.879], [-1.571, 3.592, -15.037], [0.755, 2.248, -15.044], [0.754, 4.936, -15.036], [-2.336, 2.268, -12.744], [-0.016, 0.887, -12.752], [2.287, 2.247, -12.746], [-0.01, 3.594, -12.794], [1.612, 2.669, -10.293], [-1.599, 2.647, -10.292], [-0.011, 0.058, -10.294], [-0.0, 3.585, -9.784], [-3.106, 3.585, -9.625], [3.107, 3.585, -9.596], [0.001, 3.586, -7.813], [1.554, 0.896, -7.749], [-1.551, 0.896, -7.734], [-1.54, 2.699, -7.169], [0.004, 5.363, -7.168], [1.539, 2.695, -7.169], [-1.546, 2.695, -5.273], [0.002, -0.008, -5.273], [1.546, 2.692, -5.273], [1.553, 0.896, -4.68], [-1.553, 0.897, -4.683], [0.001, 3.586, -4.668], [1.553, 0.897, -2.781], [-1.553, 0.897, -2.781], [0.0, 3.586, -2.781], [-1.553, 2.69, -2.193], [0.0, 0.0, -2.193], [1.553, 2.69, -2.193], [-1.553, 2.69, -0.294], [0.0, 0.0, -0.294], [1.553, 2.69, -0.294], [1.553, 0.897, 0.294], [-1.553, 0.897, 0.294], [0.0, 3.586, 0.294], [1.553, 0.897, 2.193], [-1.553, 0.897, 2.193], [0.0, 3.586, 2.193], [-1.553, 2.69, 2.781], [0.0, 0.0, 2.781], [1.553, 2.69, 2.781], [-1.553, 2.69, 4.677], [-0.0, -0.0, 4.677], [1.553, 2.689, 4.677], [1.554, 0.896, 5.273], [-1.553, 0.896, 5.273], [-0.0, 3.587, 5.273], [1.556, 0.898, 7.169], [-0.004, 3.588, 7.169], [3.106, 3.582, 7.168], [-1.554, 2.681, 7.764], [-4.652, 2.692, 7.765], [1.547, 2.694, 7.764], [-1.555, 2.626, 9.661], [-4.603, 2.72, 9.662], [1.498, 2.723, 9.66], [3.11, 3.528, 10.236], [-0.053, 3.609, 10.234], [1.601, 0.93, 10.236], [-1.555, 4.483, 11.918], [0.706, 3.186, 12.347], [-1.562, 1.712, 12.349], [-3.812, 3.178, 12.346], [2.304, 3.116, 14.526], [-0.004, 4.521, 14.525], [-2.295, 3.134, 14.521], [-0.001, 1.799, 14.485], [1.552, 4.483, 16.795], [-0.779, 3.142, 16.805], [1.552, 1.793, 16.8], [3.88, 3.142, 16.803], [-1.552, 4.486, 19.026], [-3.889, 3.145, 19.08], [-1.551, 1.797, 19.082], [0.773, 3.134, 19.081]]}}], "run_times": ["structure search with the learned potential PET-MAD, 2 runs (78 to 137 atoms): 443 to 735 s each on 16 vCPUs (AMD EPYC).", "r²SCAN relaxation in our DFT code (78 atoms): 118 s on 16 vCPUs (AMD EPYC).", "r²SCAN single point in our DFT code (78 atoms): 156 s on 16 vCPUs (AMD EPYC)."]}